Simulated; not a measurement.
{"material": "amorphous SiO₂/largely crystalline HfO₂ with an oxide layer of 50% In and 50% Li, at 3.6×10¹⁴ cations/cm²", "family": "thinner and thicker dipole layers between amorphous silica and largely crystalline hafnia", "design": {"dopant": "Li", "codopant": "In", "share": 50, "cations": 4}, "added_cations_1e14_per_cm2": {"In": 1.81, "Li": 1.81}, "method": "Learned potentials made this structure. NEP89 quenched the two films, and PET-MAD relaxed them, and then, with every mass set to 25 u, melted the middle of the stack at 5000 K, held it at 3200 K for 4.5 ps, cooled it to 1400 K in 9 ps and then to 100 K, and relaxed it. r²SCAN at 500 eV (PAW, Γ point, dipole correction) then relaxed it for up to 12 steps, towards 0.12 eV/Å. Atoms tagged 0 stayed where the potentials put them, and those tagged 2 moved as one body. The undoped stacks' and crystalline oxides' values were calculated beforehand in the DFT code, with the same PAW files. A threshold shift is the vacuum step of a blank, which is the same stack with a layer of HfO₂, less this stack's. The blank's layer has as many cations as this one. What HSE06 adds to the blank is taken from a blank with eight. No cell was tested for whether bonds still join the silica to the hafnia.", "check_against_measurements": "At this dose the method failed its check. With La, Al and Y, mean shifts from the blank were 0.165 V off, where predicting no shift gives 0.166, though the three came out in the measured order. From the stack with no layer, which wasn't the check's zero, they were 0.05 V off. The measured values were interpolated or scaled from other doses, and the other elements and quantities are unchecked at this one. No measured shift was compared for In. No measured shift was compared for Li.", "limits": "There is no silicon channel, gate metal or fixed charge, and the layer was put at the interface by hand. The potentials have no explicit long-range electrostatics. PET-MAD's energies favour large dipoles more than r²SCAN's do, so it probably exaggerates differences between layers. The slab's free faces can set its gap. The melt's height is fixed by an assumed volume for each oxide, which the added thickness mostly repeats.", "note": "This is one small glass. Its step scatters from glass to glass by 0.6 to 1.2 V, depending on the layer, so only the mean of many is a prediction. A state's shares are as the DFT code divides it among the atoms, and another division would give other shares.", "zero_of_the_shifts": "The blank only adds HfO₂ to HfO₂, which should shift nothing, yet its vacuum step lies 0.21 ± 0.05 V from that of the stack with no layer, for an unknown cause. So the zero of these shifts is unsure by about that much, and those from the blank were mostly more negative than the measured ones.", "threshold_shift_of_all_cells_V": {"mean": -0.477, "standard_error": 0.083, "cells": 128, "mean_from_the_stack_with_no_layer": -0.264}, "r2SCAN": {"vacuum_step_hafnia_less_silica_eV": -1.1, "slab_gap_eV": 3.682, "highest_filled_state_shares": {"O": 0.94, "Si": 0.0, "Hf": 0.04, "Li": 0.0, "In": 0.01}, "lowest_empty_state_shares": {"O": 0.52, "Si": 0.02, "Hf": 0.07, "Li": 0.0, "In": 0.39}, "threshold_shift_V": -0.432, "largest_force_left_eV_per_angstrom": 0.108, "dopants": {"In": {"effective_coordination_number": 4.71, "oxygen_bond_angstrom": 2.116, "share_of_its_oxygens_on_Si": 0.11, "share_of_its_oxygens_on_Hf": 0.89}, "Li": {"effective_coordination_number": 3.12, "oxygen_bond_angstrom": 1.959, "share_of_its_oxygens_on_Si": 0.29, "share_of_its_oxygens_on_Hf": 0.71}}, "Si_O_Si_bridges": 46, "oxygens_on_one_Si": 4, "O_O_bonds": 0}, "structure_from_the_learned_potentials": {"cell_angstrom": [10.5, 10.5, 27.0], "elements": "O O O O O O Si O Si Si Si O O O O O Si Si Si O O O O O O Si Si Si O O O Si O O O O Si O O O O Si O O O O Si Si O O Si Si O O Si O O O O O Si Si Si Si O O O Si O O O Si O O Hf O O Hf Hf Hf O O O Hf O O O O Hf O O O Hf O O Hf O O O O Hf O Hf O O Hf O O O O O O Hf Hf Hf O Hf Hf O O O Hf Hf O Hf O O O Hf O Hf O O O O O O O O Hf Hf O O Hf O Li O O In In O Li", "tags": "01000110010010111010110110011101111010000110111101110000110000011010101022221112112112212212212122211122122221112211111112221112121121212122221111111111", "positions_angstrom": [[2.609, 7.785, 8.096], [6.958, 5.009, 11.423], [5.663, 5.964, 8.313], [4.306, 8.141, 6.147], [8.296, 1.01, 5.984], [6.907, 7.677, 11.639], [9.209, 2.441, 11.036], [8.242, 5.737, 7.308], [5.286, 4.387, 8.246], [10.5, 5.785, 12.806], [10.488, 8.053, 6.261], [6.395, 3.799, 7.237], [3.136, 3.256, 11.445], [2.153, 3.563, 5.527], [5.421, 3.787, 9.722], [1.172, 9.808, 9.322], [2.293, 4.621, 11.245], [8.825, 5.439, 5.821], [1.277, 8.235, 8.916], [3.838, 4.085, 7.584], [4.614, 1.289, 9.907], [0.942, 4.629, 12.141], [0.274, 1.742, 5.817], [8.017, 9.812, 12.66], [5.39, 9.494, 12.676], [6.728, 1.001, 6.314], [0.624, 3.317, 6.062], [3.821, 9.902, 12.866], [7.896, 6.696, 9.562], [9.846, 0.978, 10.62], [6.477, 1.127, 7.942], [5.659, 0.292, 9.124], [9.209, 2.817, 12.608], [6.535, 10.049, 10.32], [5.529, 2.717, 12.02], [6.797, 8.0, 7.331], [0.832, 3.434, 9.159], [1.538, 8.068, 5.743], [9.853, 0.628, 8.012], [2.889, 5.972, 6.072], [6.051, 10.086, 5.89], [2.106, 7.402, 11.766], [1.373, 1.895, 9.267], [4.785, 4.361, 5.168], [3.533, 0.844, 12.195], [1.86, 4.56, 9.688], [4.181, 2.02, 11.312], [0.302, 0.665, 9.325], [9.567, 6.902, 5.523], [9.987, 3.509, 10.064], [6.756, 9.292, 11.78], [7.763, 6.402, 11.151], [9.976, 4.324, 5.492], [4.895, 9.647, 8.212], [7.15, 6.618, 8.125], [6.222, 2.207, 5.33], [2.945, 8.713, 12.167], [1.306, 7.519, 10.358], [7.487, 4.775, 5.058], [0.604, 3.731, 7.616], [3.409, 4.463, 6.05], [5.507, 8.925, 6.893], [6.265, 3.812, 5.616], [6.466, 3.558, 10.941], [3.032, 6.04, 11.604], [0.049, 7.833, 7.913], [7.656, 2.56, 10.53], [2.859, 7.511, 6.512], [9.194, 6.231, 11.913], [9.984, 9.557, 5.912], [1.899, 7.206, 16.243], [9.77, 0.587, 6.405], [8.82, 3.566, 19.928], [1.827, 8.818, 19.935], [7.07, 10.231, 20.413], [3.57, 1.172, 21.942], [0.072, 4.82, 18.196], [3.494, 0.37, 16.301], [1.66, 3.43, 17.827], [5.322, 2.318, 21.516], [7.081, 4.65, 14.345], [4.966, 7.223, 16.121], [3.576, 8.863, 21.893], [8.661, 3.485, 14.433], [5.192, 4.734, 16.273], [1.824, 6.096, 20.125], [7.073, 6.422, 21.937], [0.0, 7.394, 18.011], [7.072, 4.981, 20.412], [1.823, 3.568, 19.93], [6.983, 7.512, 14.548], [5.325, 3.564, 19.929], [3.572, 10.23, 20.416], [9.51, 7.759, 15.804], [8.822, 8.815, 19.931], [6.842, 6.046, 15.84], [0.074, 6.422, 21.939], [5.321, 0.844, 20.127], [7.073, 1.173, 21.938], [0.958, 7.12, 12.895], [0.105, 6.072, 16.375], [2.219, 1.919, 16.657], [8.821, 2.319, 21.513], [3.574, 3.613, 21.887], [3.559, 7.342, 18.228], [1.824, 7.567, 21.517], [1.823, 0.845, 20.126], [0.072, 1.173, 21.94], [3.574, 6.42, 21.938], [4.96, 1.822, 16.741], [8.674, 10.198, 16.131], [3.568, 4.439, 18.262], [0.072, 10.232, 20.416], [3.573, 4.981, 20.411], [8.85, 8.664, 17.711], [0.021, 2.286, 18.285], [5.498, 3.48, 17.825], [3.482, 5.985, 16.766], [7.053, 4.699, 18.313], [3.576, 10.068, 14.43], [7.227, 1.986, 14.852], [5.323, 7.568, 21.513], [1.822, 2.318, 21.515], [0.072, 8.864, 21.891], [5.399, 8.508, 17.777], [3.599, 9.919, 18.122], [7.276, 2.253, 17.781], [8.822, 0.842, 20.125], [1.732, 8.544, 17.806], [5.321, 8.816, 19.928], [6.886, 0.832, 16.436], [5.488, 9.834, 16.196], [5.323, 6.093, 20.123], [10.498, 9.917, 18.3], [7.07, 8.864, 21.888], [7.07, 9.934, 18.263], [7.072, 3.615, 21.889], [1.625, 9.923, 16.318], [0.07, 3.615, 21.886], [0.072, 4.983, 20.412], [8.823, 7.568, 21.516], [8.823, 6.094, 20.125], [7.178, 7.446, 17.506], [8.889, 3.543, 17.809], [9.621, 2.6, 15.983], [5.873, 3.196, 14.163], [8.702, 5.034, 16.363], [10.085, 5.268, 14.272], [8.514, 8.834, 14.375], [0.143, 0.87, 16.726], [1.798, 4.751, 16.303], [5.368, 8.524, 14.729]]}, "structure_after_r2SCAN": {"cell_angstrom": [10.5, 10.5, 27.0], "elements": "O O O O O O Si O Si Si Si O O O O O Si Si Si O O O O O O Si Si Si O O O Si O O O O Si O O O O Si O O O O Si Si O O Si Si O O Si O O O O O Si Si Si Si O O O Si O O O Si O O Hf O O Hf Hf Hf O O O Hf O O O O Hf O O O Hf O O Hf O O O O Hf O Hf O O Hf O O O O O O Hf Hf Hf O Hf Hf O O O Hf Hf O Hf O O O Hf O Hf O O O O O O O O Hf Hf O O Hf O Li O O In In O Li", "tags": "01000110010010111010110110011101111010000110111101110000110000011010101022221112112112212212212122211122122221112211111112221112121121212122221111111111", "positions_angstrom": [[2.609, 7.785, 8.096], [6.986, 4.936, 11.34], [5.663, 5.964, 8.313], [4.306, 8.141, 6.147], [8.296, 1.01, 5.984], [6.793, 7.593, 11.56], [9.161, 2.359, 10.956], [8.242, 5.737, 7.308], [5.286, 4.387, 8.246], [10.447, 5.708, 12.75], [10.488, 8.053, 6.261], [6.395, 3.799, 7.237], [3.117, 3.209, 11.449], [2.153, 3.563, 5.527], [5.387, 3.759, 9.706], [1.174, 9.764, 9.342], [2.273, 4.563, 11.225], [8.825, 5.439, 5.821], [1.27, 8.2, 8.916], [3.838, 4.085, 7.584], [4.601, 1.268, 9.872], [0.893, 4.567, 12.075], [0.274, 1.742, 5.817], [7.972, 9.669, 12.588], [5.323, 9.418, 12.584], [6.728, 1.001, 6.314], [0.624, 3.317, 6.062], [3.751, 9.814, 12.73], [7.921, 6.698, 9.54], [9.831, 0.904, 10.598], [6.477, 1.127, 7.942], [5.66, 0.286, 9.108], [9.152, 2.71, 12.52], [6.531, 10.018, 10.278], [5.516, 2.657, 11.979], [6.797, 8.0, 7.331], [0.821, 3.386, 9.147], [1.538, 8.068, 5.743], [9.853, 0.628, 8.012], [2.889, 5.972, 6.072], [6.051, 10.086, 5.89], [2.048, 7.319, 11.711], [1.373, 1.853, 9.26], [4.785, 4.361, 5.168], [3.502, 0.791, 12.13], [1.86, 4.499, 9.669], [4.16, 1.981, 11.279], [0.307, 0.619, 9.319], [9.567, 6.902, 5.523], [9.95, 3.439, 10.01], [6.697, 9.211, 11.707], [7.728, 6.36, 11.109], [9.976, 4.324, 5.492], [4.895, 9.647, 8.212], [7.15, 6.618, 8.125], [6.222, 2.207, 5.33], [2.886, 8.658, 11.981], [1.236, 7.406, 10.312], [7.487, 4.775, 5.058], [0.604, 3.731, 7.616], [3.409, 4.463, 6.05], [5.507, 8.925, 6.893], [6.265, 3.812, 5.616], [6.451, 3.494, 10.899], [3.005, 5.978, 11.592], [0.049, 7.833, 7.913], [7.612, 2.48, 10.439], [2.859, 7.511, 6.512], [9.149, 6.245, 11.898], [9.984, 9.557, 5.912], [1.717, 6.872, 16.064], [9.77, 0.587, 6.405], [8.638, 3.204, 19.732], [1.646, 8.455, 19.739], [6.889, 9.869, 20.217], [3.389, 0.809, 21.746], [-0.119, 4.473, 18.007], [3.336, 0.068, 16.157], [1.475, 3.096, 17.64], [5.14, 1.956, 21.32], [6.937, 4.436, 14.126], [4.794, 6.899, 15.914], [3.394, 8.5, 21.697], [8.507, 3.27, 14.328], [5.03, 4.389, 16.049], [1.642, 5.733, 19.929], [6.892, 6.06, 21.742], [-0.17, 7.059, 17.861], [6.89, 4.619, 20.216], [1.641, 3.206, 19.735], [6.847, 7.268, 14.395], [5.144, 3.202, 19.733], [3.39, 9.868, 20.221], [9.349, 7.459, 15.674], [8.64, 8.453, 19.736], [6.66, 5.766, 15.643], [-0.108, 6.06, 21.744], [5.139, 0.482, 19.932], [6.891, 0.81, 21.742], [0.924, 7.034, 12.862], [-0.06, 5.744, 16.229], [2.062, 1.595, 16.506], [8.64, 1.957, 21.317], [3.392, 3.251, 21.691], [3.391, 6.993, 18.027], [1.643, 7.204, 21.322], [1.641, 0.483, 19.931], [-0.11, 0.811, 21.744], [3.392, 6.058, 21.742], [4.797, 1.508, 16.554], [8.504, 9.906, 15.961], [3.397, 4.105, 18.058], [-0.109, 9.87, 20.22], [3.391, 4.619, 20.216], [8.674, 8.338, 17.539], [-0.156, 1.931, 18.12], [5.327, 3.16, 17.631], [3.31, 5.65, 16.565], [6.878, 4.361, 18.111], [3.411, 9.878, 14.272], [7.076, 1.792, 14.743], [5.142, 7.205, 21.318], [1.641, 1.956, 21.32], [-0.11, 8.501, 21.695], [5.227, 8.177, 17.584], [3.436, 9.574, 17.951], [7.1, 1.904, 17.621], [8.641, 0.48, 19.929], [1.557, 8.204, 17.619], [5.139, 8.454, 19.733], [6.715, 0.519, 16.253], [5.312, 9.514, 16.016], [5.142, 5.731, 19.927], [10.321, 9.582, 18.103], [6.888, 8.502, 21.692], [6.889, 9.596, 18.068], [6.891, 3.253, 21.694], [1.476, 9.598, 16.149], [-0.112, 3.252, 21.691], [-0.11, 4.62, 20.217], [8.641, 7.205, 21.32], [8.642, 5.732, 19.93], [7.004, 7.113, 17.332], [8.714, 3.182, 17.631], [9.513, 2.303, 15.816], [5.702, 3.016, 14.121], [8.513, 4.673, 16.157], [9.99, 5.114, 14.168], [8.421, 8.54, 14.213], [-0.026, 0.536, 16.534], [1.619, 4.418, 16.121], [5.228, 8.226, 14.547]]}, "run_times": ["melt and quench of 2 cells with the learned potential PET-MAD, 64 runs (152 atoms): 3,425 to 6,943 s each on 4 vCPUs (AMD EPYC, Intel Xeon).", "r²SCAN relaxation, 128 runs (152 atoms): 103 to 882 s each on 16 vCPUs (AMD EPYC, Intel Xeon).", "HSE06 single point, 4 runs (152 atoms): 341 to 690 s each on 16 vCPUs (AMD EPYC, Intel Xeon)."]}